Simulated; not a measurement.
{"property": "capture of carriers at a defect's level", "host": "Hf₀.₅Zr₀.₅O₂ in hafnia's polar orthorhombic form, with Hf and Zr in alternate (001) planes", "formula": "HfZrO4", "space_group": "Pc", "defect": "La on a site of Zr next to an interstitial H", "symbol": "La_Zr–H_i", "level": "(+1/0)", "series": ["Capture at the levels of La_Zr–H_i in Hf₀.₅Zr₀.₅O₂ in hafnia's polar orthorhombic form, with Hf and Zr in alternate (001) planes", "Capture at the (+1/0) level of La_Zr in Hf₀.₅Zr₀.₅O₂ in hafnia's polar orthorhombic form, with Hf and Zr in alternate (001) planes, alone and with a neighbouring defect", "Capture at the (+1/0) level of H_i in Hf₀.₅Zr₀.₅O₂ in hafnia's polar orthorhombic form, with Hf and Zr in alternate (001) planes, alone and with a neighbouring defect"], "method": "Every value is calculated by DFT, and not measured, in our plane-wave PAW DFT code. Each is under its method's name: the screened hybrid HSE06; DD-r²SCAN, which is r²SCAN with a share of 1/ε∞ = 0.205 of unscreened exact exchange; the middle-range hybrid HISS; or plain r²SCAN, whose gap is too narrow. The cell has 144 sites, on r²SCAN's lattice, with one mean-value k-point and smooth cutoffs centred on 510 eV (HSE06 and HISS) and 540 eV (DD-r²SCAN and r²SCAN). Each charge's start came from a search of many sites, shapes and spins in r²SCAN and HSE06, on an earlier build. HSE06 relaxed those starts. To find two states that a downhill path joins, one charge's structure is then given the other charge and relaxed. Each method relaxed both states at those spins, and followed each along the line through the minima, with closed shells kept unpolarised. Lower electronic states were searched for at both minima's structures, and not at the other points. The points take a looser SCF tolerance than the default, which moved a test's energy by under 0.2 meV. Where the carrier leaves its orbital on the defect, the difference of the two curves is extended as a straight line. Levels have Kumagai and Oba's correction (Phys. Rev. B 89, 195205), and count from that method's own band edges. The ions beyond the cell are added, as a second vibration that a point charge displaces, to the relaxation energies, Huang–Rhys factors, light, barriers and cross-sections. Cross-sections follow Alkauskas, Yan and Van de Walle (Phys. Rev. B 90, 075202), on each method's anharmonic curves. All take HSE06's electron–phonon coupling with the bands within 26 meV of the edge, uncorrected for the cell's charge, and a point charge's Sommerfeld factor at HSE06's harmonic mean mass. That analysis is by our own code. There is no spin–orbit coupling, dispersion term, vibrational entropy or narrowing of the gap by vibrations.", "lab_check": {"result": "This kind missed most of the marks that were set before it was compared with measurements. Only its levels passed. The figures are HSE06's, mostly for Si, Ge and GaN, and no gate oxide or silicon nitride was checked.", "levels": "Passed in HSE06 and DD-r²SCAN, and missed in the other two. 55 of 57 were found, and missed by 0.13 eV on average (10% of the gap), and by up to 0.67. DD-r²SCAN's missed by 0.13, HISS's by 0.18 and r²SCAN's by 0.28. Differences within a host missed by 0.14 eV, which is 90% of their mean size, though those over 0.2 eV had the right sign in 93% of pairs. The only three in oxides (Ga₂O₃ and ZnO) were all about 0.4 eV too shallow (34 to 71% of their depth). HSE06's gaps of GaN and AlN are 8% too narrow, and the other hybrids' 5 to 16% too wide. Oxides' gaps may be further off.", "relaxation_energies": "Missed. 20 were too large by 0.17 eV on average (53% of the measured mean), as an offset and not a factor, and the other hybrids' were larger still. In GaN about 0.07 eV of that comes from how the measured ones are defined. Changes within a host were good to 28%, and those over 0.1 eV had the right sign in 96% of pairs. Ten phonon energies were 37% too low, largely as they leave out the ions beyond the cell.", "light": "Missed. All 16 energies were too low, by 0.45 eV on average (17%; DD-r²SCAN's missed by 12% and HISS's by 11%) and by up to 1.3 in ZnO, though changes over 0.2 eV within a host all had the right sign. Ten widths in GaN were within 11% on average, but their order was unreliable.", "cross_sections": "Missed badly. 30 of 44 got a value. The 16 that release under three times their relaxation energy were off by a median factor of 10, and by up to 10⁵. The other 14 were off by a median factor of about 6,000, and by up to 10¹⁰ or more, nearly all too low, as were all 7 at attractive centres.", "barriers": "Missed. The cross-sections' own had a value for only 11, which missed by 0.02 eV on average, or as much as their size. Of the 16 classical barriers on the curves, 8 were under 0.1 eV, and the rest were 0.12 to 2.3 eV. So a high barrier or a small cross-section here doesn't show that the real capture is slow."}, "known_error": "A random sample, of 69 levels of 25 defects, was repeated in HSE06 in a cell about twice as large, at one k-point. In gaps over 2 eV the levels moved by 0.3% of the gap on average, the relaxation energies by 1.5% of their mean and the barriers by 5% of theirs. In narrower gaps those were 1.3%, 7% and 27%, the last mostly in a few cases. Cross-sections typically moved under twofold, but at worst by over 10⁵ (in Ge). By the later, fuller set of those repeats, about one in nine distances between the minima, and one in seven Huang–Rhys factors, moved by 10% or more. Searching 26 crossings in all coordinates changed their barriers by about 20% of their mean, and lowered 5 by over 0.1 eV. In a small cell, VASP's HSE06 repeated 172 sums of the two relaxation energies to 0.3% of their mean in the wider gaps, and to 0.5% in the narrower. In one more it ended in another electronic state, and was 55% higher. A barrier that rests on an extended curve is rough. Searching 61 defects again, with three times the random moves, found a lower state at 7 of their 183 stable charges (4%).", "definitions": "Q is the mass-weighted distance along the straight line from the higher charge's minimum (x = 0) to the lower's (x = 1). A charge's relaxation energy is its energy at the other's structure above its own minimum. Its phonon energy is from the cell's curvature along Q about that minimum, and its Huang–Rhys factor counts the phonons in its relaxation. A barrier on the curves is the least classical energy at which the two states meet, with the carrier at its band's edge. Tunnelling or a crossing off the line can make a real activation energy far lower, and a repulsive centre's field adds to it. Marcus's is (released − λ)²/4λ, for the mean relaxation energy λ, where the two are within twofold. A capture is inverted if it releases more than the final charge's relaxation energy. Light's energies are vertical ones, between the level and that band's edge. They're given where they lie in the gap and both charges keep the carrier on the defect, and don't show that it glows. A width is at half height, for a Gaussian. It takes one vibration along the line for all those in the cell, and so is narrower than they would give wherever soft and stiff ones both take part. A cross-section is for direct capture by many phonons alone, into one final structure, and is the coefficient over √(3kT/m), with the density-of-states mass. It leaves out capture through excited or hydrogen-like states, other vibrations, Auger capture and light, so a real one can be far larger. The carrier is taken to be in its band, though many oxides trap holes by themselves. A host's atom between the sites, with an empty site beside it, has sometimes just swung aside by about 1 Å, with its bonds whole. A small v is a vacancy.", "notes_with_values_in_HSE06_unless_they_name_another_method": ["In this host HSE06 traps a hole with no defect, about 0.35 eV from its band's edge. So a defect binds one only by as much as its level is deeper than that.", "Some of these results are doubtful; see the notes after them."], "band_gap_eV": {"HSE06": 5.62, "DD-r²SCAN": 6.33, "HISS": 6.49, "r²SCAN": 4.47}, "level_above_valence_band_eV": {"HSE06": 0.64, "DD-r²SCAN": 1.0, "HISS": 1.08, "r²SCAN": 0.06}, "distance_between_the_minima_u½Å": {"HSE06": 2.9, "DD-r²SCAN": 2.89, "HISS": 2.95, "r²SCAN": 2.52}, "longest_move_of_an_atom_Å": {"HSE06": 0.25, "DD-r²SCAN": 0.24, "HISS": 0.26, "r²SCAN": 0.2}, "part_of_each_relaxation_energy_from_ions_beyond_the_cell_eV": 0.29, "states": [{"charge": 1, "net_spin_μB": 1, "structure_in_HSE06": "One La lies on a 7-fold site of Zr, with 8 O at 2.30 to 2.91 Å and 1 H at 2.92 Å. One H lies between the sites, with 1 O at 0.97 Å. Those two atoms are 2.92 Å apart.", "relaxation_is_a_rough_one_from_an_extended_curve_in": "HSE06, DD-r²SCAN and r²SCAN", "relaxation_energy_eV": {"HSE06": 1.09, "DD-r²SCAN": 1.19, "HISS": 1.31, "r²SCAN": 0.72}, "phonon_energy_meV": {"HSE06": 32, "DD-r²SCAN": 33, "HISS": 35, "r²SCAN": 26}, "Huang_Rhys_factor": {"HSE06": 28.0, "DD-r²SCAN": 30.0, "HISS": 33.0, "r²SCAN": 20.0}}, {"charge": 0, "net_spin_μB": 0, "structure_in_HSE06": "One La lies on a 7-fold site of Zr, with 8 O at 2.21 to 2.94 Å and 1 H at 2.90 Å. One H lies between the sites, with 1 O at 0.97 Å. Those two atoms are 2.90 Å apart.", "relaxation_energy_eV": {"HSE06": 1.57, "DD-r²SCAN": 1.61, "HISS": 1.74, "r²SCAN": 1.18}, "phonon_energy_meV": {"HSE06": 35, "DD-r²SCAN": 35, "HISS": 36, "r²SCAN": 34}, "Huang_Rhys_factor": {"HSE06": 40.0, "DD-r²SCAN": 41.0, "HISS": 44.0, "r²SCAN": 30.0}}], "electron_capture": {"reaction": "La_Zr–H_i(+1) + e⁻ → La_Zr–H_i(0)", "centre": "attractive", "energy_released_eV": {"HSE06": 4.98, "DD-r²SCAN": 5.33, "HISS": 5.42, "r²SCAN": 4.41}, "Marcus's_barrier_eV": {"HSE06": "over 2.5", "DD-r²SCAN": "over 2.5", "HISS": 2.48, "r²SCAN": "over 2.5"}, "emitted_light_eV": {"HSE06": 3.41, "DD-r²SCAN": 3.72, "HISS": 3.68, "r²SCAN": 3.23}, "its_width_at_0_K_eV": {"HSE06": 0.66, "DD-r²SCAN": 0.67, "HISS": 0.69, "r²SCAN": 0.6}, "doubts_on_the_cross_section": "In HSE06 the capture releases over three times its relaxation energy, where one vibration gives far too little, and other routes usually take over. An attractive centre often captures much faster through its hydrogen-like states.", "direct_multiphonon_cross_section_at_300_K_cm²": {"HSE06": "under 1e-24", "DD-r²SCAN": "under 1e-24", "HISS": "under 1e-24", "r²SCAN": "under 1e-24"}, "in_HSE06": {"coupling_eV_per_u½Å": 0.018, "coupling_taken_at": "La_Zr–H_i(+1)", "Sommerfeld_factor_at_300_K": 9.2}}, "hole_capture": {"reaction": "La_Zr–H_i(0) + h⁺ → La_Zr–H_i(+1)", "centre": "neutral", "energy_released_eV": {"HSE06": 0.64, "DD-r²SCAN": 1.0, "HISS": 1.08, "r²SCAN": 0.06}, "barrier_rests_on_an_extended_curve_in": "HSE06, DD-r²SCAN and r²SCAN", "barrier_on_the_curves_eV": {"HSE06": 0.06, "DD-r²SCAN": 0.01, "HISS": 0.02}, "Marcus's_barrier_eV": {"HSE06": 0.09, "DD-r²SCAN": 0.03, "HISS": 0.03, "r²SCAN": 0.21}, "absorbed_light_that_frees_the_carrier_eV": {"HSE06": 2.21, "DD-r²SCAN": 2.62, "HISS": 2.82, "r²SCAN": 1.24}, "doubts_on_the_cross_section": "A value over 1.7e-14 cm² passes what s-wave scattering allows at 300 K, so it only shows that the capture is very fast.", "direct_multiphonon_cross_section_at_300_K_cm²": {"HSE06": 3.1e-15, "DD-r²SCAN": 1.8e-14, "HISS": 1.6e-14, "r²SCAN": 3.5e-17}, "its_range_among_the_hybrids_in_decades": 0.8, "in_HSE06": {"coupling_eV_per_u½Å": 0.031, "coupling_taken_at": "La_Zr–H_i(+1)", "Sommerfeld_factor_at_300_K": 1.0, "coefficient_at_300_K_cm³_per_s": 2.3e-08, "cross_section_cm²": {"150 K": 2.7e-15, "450 K": 3.5e-15}, "its_activation_energy_near_300_K_eV": 0.01}}, "agreement_between_methods": {"the_level_lies": {"in the gap's lower half": "HSE06, DD-r²SCAN, HISS and r²SCAN"}, "the_lower_barrier_on_the_curves_is": {"the hole's": "HSE06, DD-r²SCAN, HISS and r²SCAN"}, "the_electron's_capture_is": {"inverted": "HSE06, DD-r²SCAN, HISS and r²SCAN"}, "the_hole's_capture_is": {"not inverted": "HSE06, DD-r²SCAN, HISS and r²SCAN"}, "range_of_λ_among_the_hybrids_as_percent_of_its_mean": 14}, "atoms_in_HSE06": {"orbital_that_takes_the_carrier": "By Löwdin's projections at x = 0.5 and one k-point, which can make like atoms differ, it has 41% on O5 (mostly p), 30% on O13 (mostly p) and 6% on La1 (mostly p), and 5% on the half of the atoms that is furthest from the defect.", "bonds_and_near_distances_that_change_most_Å_from_+1_to_0": ["O5–O13 2.07 → 2.40", "Hf3–O13 2.188 → 2.065", "O5–La1 2.304 → 2.208", "O14–Hf2 2.151 → 2.242", "Zr2–O15 2.050 → 2.132", "Hf2–O5 2.086 → 2.010", "Zr2–O5 2.118 → 2.046"], "columns": "atom | place at x = 0, in Å from the defect's middle | move to x = 1, in Å | moments at x = 0 and 1, in μB | Bader charges likewise", "about_those_places": "The cell is periodic, and some of these atoms lie nearer to each other, or to the defect's middle, by their images in the next cell than by these places."}, "curves_in_HSE06": {"columns": "x | Q in u½Å | the cell's energy in eV above its own minimum, of La_Zr–H_i(+1) | of La_Zr–H_i(0). Brackets mark a point that the curve leaves out, as one charge's electrons are changing their state there or before it, and a dash one that wasn't obtained.", "points": ["-1.41 | -4.10 | 2.610 | (7.839)", "-1.06 | -3.08 | 1.416 | 5.798", "-0.72 | -2.09 | 0.619 | 3.974", "-0.38 | -1.10 | 0.163 | 2.504", "0.00 | 0.00 | 0.000 | 1.280", "0.25 | 0.72 | 0.062 | 0.709", "0.50 | 1.45 | 0.232 | 0.310", "0.75 | 2.17 | 0.473 | 0.077", "1.00 | 2.90 | (0.676) | 0.000", "1.34 | 3.87 | (0.849) | 0.136", "1.71 | 4.96 | (1.299) | 0.596", "2.09 | 6.06 | – | 1.398", "2.49 | 7.23 | – | 2.599"]}, "host_crystal": {"primitive_cell_Å": ["0.0000 5.0511 0.0000", "-0.0077 0.0000 5.0781", "5.2654 0.0000 -0.0080"], "supercell_matrix": [[-2, 1, -1], [1, -2, -1], [-1, -2, 1]], "nearest_image_Å": 12.5, "means_over_directions_in_r²SCAN": {"optical_permittivity": 4.88, "static_permittivity": 23.6, "mean_longitudinal_optical_phonon_meV": 83}, "masses_of_one_band_and_valley_in_HSE06": {"electron": {"density_of_states": 1.8, "harmonic_mean": 1.8}, "hole": {"density_of_states": 2.5, "harmonic_mean": 1.7}}}, "notes_on_the_results": {"notes_with_values_in_HSE06_unless_they_name_another_method": ["The search for starts, in HSE06 or r²SCAN, met a state well under its own lowest La_Zr–H_i(+1), at this charge or another, in which the host had rearranged further or another defect had formed. That state wasn't taken as a start.", "This La_Zr–H_i(0) lies 0.03 eV above the lowest that was found at that charge. The level between the two charges' lowest states is at 0.61 eV from the valence band's edge.", "With no defect, this host traps two holes in HSE06 as an O–O bond, and this level is little deeper than that, if at all. "]}, "run_times": ["HSE06 relaxation and search for lower electronic states in our DFT code, 3 runs (145 atoms): 28 to 34 s each on one H100.", "HSE06 in our DFT code: both charges' relaxations, the points of both curves, and the searches for lower electronic states (145 atoms): 222 s on one H100.", "HSE06 relaxation of the perfect supercell, and band edges in the primitive cell, in our DFT code (144 atoms): 24 s on one H200.", "HSE06 electron–phonon couplings with the band edges in our DFT code (145 atoms): 151 s on one H100.", "DD-r²SCAN in our DFT code: both charges' relaxations, the points of both curves, and the searches for lower electronic states (145 atoms): 320 s on one H100.", "DD-r²SCAN relaxation of the perfect supercell, and band edges in the primitive cell, in our DFT code (144 atoms): 24 s on one H200.", "HISS in our DFT code: both charges' relaxations, the points of both curves, and the searches for lower electronic states (145 atoms): 318 s on one H100.", "HISS relaxation of the perfect supercell, and band edges in the primitive cell, in our DFT code (144 atoms): 34 s on one H200.", "r²SCAN in our DFT code: both charges' relaxations, the points of both curves, and the searches for lower electronic states (145 atoms): 1,069 s on 32 vCPUs (AMD EPYC 9755).", "r²SCAN relaxation of the perfect supercell, and band edges in the primitive cell, in our DFT code (144 atoms): 17 s on 32 vCPUs (AMD EPYC)."]}